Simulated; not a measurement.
{"formula": "C13H10O4", "space_group": "P-1", "property": "electric field gradients and quadrupole couplings", "method": {"name": "r²SCAN+rVV10", "program": "dft", "known_error": "In our tests on 74 crystals, 83 quadrupole couplings of various elements lay typically 10% from the measured ones, and within 25% four times in five, though small ones can be far off."}, "notes": ["The gradients are for atoms at rest. Vzz is the tensor's principal value of largest size. A coupling is the size of eQVzz/h, for the isotope's tabulated quadrupole moment Q (Stone, IAEA, INDC(NDS)-0833, 2021). A site's number counts its element's sites in the structure's order.", "Our tests had no ²H. Where water or a CH₃, NH₃ or NH₄ group turns, a measured coupling is an average, and can be far smaller.", "The remaining notes are on the crystal's structure and ground state.", "In a crystal of molecules, the gap in r²SCAN+rVV10 was typically 35 to 45% narrower than by G₀W₀ in our tests."], "caution": "Some of these results are doubtful; see the notes after them.", "values": {"sites": {"C1": {"Vzz_1e21_V_per_m2": 2.27, "asymmetry": 0.32}, "C2": {"Vzz_1e21_V_per_m2": -3.95, "asymmetry": 0.26}, "C3": {"Vzz_1e21_V_per_m2": -1.31, "asymmetry": 0.72}, "C4": {"Vzz_1e21_V_per_m2": -3.63, "asymmetry": 0.7}, "C5": {"Vzz_1e21_V_per_m2": 4.71, "asymmetry": 0.47}, "C6": {"Vzz_1e21_V_per_m2": 1.04, "asymmetry": 0.85}, "C7": {"Vzz_1e21_V_per_m2": -3.64, "asymmetry": 0.36}, "C8": {"Vzz_1e21_V_per_m2": 3.79, "asymmetry": 0.15}, "C9": {"Vzz_1e21_V_per_m2": 4.8, "asymmetry": 0.18}, "C10": {"Vzz_1e21_V_per_m2": 2.11, "asymmetry": 0.25}, "C11": {"Vzz_1e21_V_per_m2": 0.69, "asymmetry": 0.31}, "C12": {"Vzz_1e21_V_per_m2": 2.72, "asymmetry": 0.14}, "C13": {"Vzz_1e21_V_per_m2": 3.45, "asymmetry": 0.25}, "H1": {"Vzz_1e21_V_per_m2": 2.86, "asymmetry": 0.07, "isotope": "2H", "quadrupole_coupling_size_MHz": 0.197, "highest_NQR_line_MHz": 0.152}, "H2": {"Vzz_1e21_V_per_m2": 2.66, "asymmetry": 0.05, "isotope": "2H", "quadrupole_coupling_size_MHz": 0.184, "highest_NQR_line_MHz": 0.14}, "H3": {"Vzz_1e21_V_per_m2": 1.67, "asymmetry": 0.29, "isotope": "2H", "quadrupole_coupling_size_MHz": 0.115, "highest_NQR_line_MHz": 0.095}, "H4": {"Vzz_1e21_V_per_m2": 2.79, "asymmetry": 0.03, "isotope": "2H", "quadrupole_coupling_size_MHz": 0.193, "highest_NQR_line_MHz": 0.146}, "H5": {"Vzz_1e21_V_per_m2": 2.94, "asymmetry": 0.09, "isotope": "2H", "quadrupole_coupling_size_MHz": 0.203, "highest_NQR_line_MHz": 0.157}, "H6": {"Vzz_1e21_V_per_m2": 2.72, "asymmetry": 0.03, "isotope": "2H", "quadrupole_coupling_size_MHz": 0.188, "highest_NQR_line_MHz": 0.143}, "H7": {"Vzz_1e21_V_per_m2": 2.72, "asymmetry": 0.01, "isotope": "2H", "quadrupole_coupling_size_MHz": 0.188, "highest_NQR_line_MHz": 0.142}, "H8": {"Vzz_1e21_V_per_m2": 2.82, "asymmetry": 0.04, "isotope": "2H", "quadrupole_coupling_size_MHz": 0.195, "highest_NQR_line_MHz": 0.148}, "H9": {"Vzz_1e21_V_per_m2": 2.86, "asymmetry": 0.06, "isotope": "2H", "quadrupole_coupling_size_MHz": 0.198, "highest_NQR_line_MHz": 0.151}, "H10": {"Vzz_1e21_V_per_m2": 2.89, "asymmetry": 0.06, "isotope": "2H", "quadrupole_coupling_size_MHz": 0.2, "highest_NQR_line_MHz": 0.153}, "O1": {"Vzz_1e21_V_per_m2": -13.3, "asymmetry": 0.33, "Vzz_axis": "at 86° to its shortest bond (to C)", "isotope": "17O", "quadrupole_coupling_size_MHz": 8.21, "highest_NQR_line_MHz": 2.41}, "O2": {"Vzz_1e21_V_per_m2": 15.1, "asymmetry": 0.09, "Vzz_axis": "at 27° to its shortest bond (to C)", "isotope": "17O", "quadrupole_coupling_size_MHz": 9.37, "highest_NQR_line_MHz": 2.81}, "O3": {"Vzz_1e21_V_per_m2": 12.4, "asymmetry": 0.18, "Vzz_axis": "at 58° to the line to its nearest atom, an H", "isotope": "17O", "quadrupole_coupling_size_MHz": 7.66, "highest_NQR_line_MHz": 2.28}, "O4": {"Vzz_1e21_V_per_m2": -14.6, "asymmetry": 0.1, "Vzz_axis": "at 90° to its shortest bond (to C)", "isotope": "17O", "quadrupole_coupling_size_MHz": 9.03, "highest_NQR_line_MHz": 2.7}}}, "structure": {"cell": {"a": 6.589, "b": 9.049, "c": 9.726, "alpha": 83.15, "beta": 68.56, "gamma": 69.08}, "sites": [["C", "2i", -0.0665, 0.2749, 0.4987], ["C", "2i", -0.0317, 0.3748, 0.3791], ["C", "2i", 0.013, 0.5901, 0.1481], ["C", "2i", 0.0359, 0.7085, 0.0327], ["C", "2i", 0.0893, 0.0914, 0.1368], ["C", "2i", 0.131, 0.2075, 0.0282], ["C", "2i", 0.2049, 0.44, 0.7805], ["C", "2i", 0.1179, 0.1944, 0.5467], ["C", "2i", 0.1979, 0.5088, 0.192], ["C", "2i", 0.1819, 0.3979, 0.3077], ["C", "2i", 0.2745, 0.9952, 0.1973], ["C", "2i", 0.3339, 0.214, 0.4764], ["C", "2i", 0.3656, 0.3152, 0.3589], ["H", "2i", 0.2367, 0.735, 0.4457], ["H", "2i", 0.0954, 0.1159, 0.6404], ["H", "2i", 0.2204, 0.8207, 0.9084], ["H", "2i", 0.2061, 1.0077, 0.3175], ["H", "2i", 0.2929, 0.2289, -0.0086], ["H", "2i", 0.3599, 0.5314, 0.1396], ["H", "2i", 0.3232, 0.8704, 0.1714], ["H", "2i", 0.4281, 0.0302, 0.1536], ["H", "2i", 0.4709, 0.6649, 0.6939], ["H", "2i", 0.5244, 0.8501, 0.4843], ["O", "2i", 0.101, 0.934, 0.8172], ["O", "2i", 0.2137, 0.547, 0.6664], ["O", "2i", 0.2364, 0.7332, 0.9867], ["O", "2i", 0.382, 0.3817, 0.8081]], "relaxed_in": "r²SCAN+rVV10", "starting_structure": "a measured one from the Crystallography Open Database"}, "ground_state": {"method": "r²SCAN+rVV10", "program": "dft", "energy_above_hull_meV_per_atom": 221, "magnetic_order": "none"}, "notes_on_the_results": {"notes": ["By Löwdin's projections, O1's p orbital along the axis of Vzz holds 1.79 electrons, and the two across it 1.49 each on average; O2's p orbital along the axis of Vzz holds 1.27 electrons, and the two across it 1.69 each on average; O4's p orbital along the axis of Vzz holds 1.80 electrons, and the two across it 1.48 each on average. These counts move charge from anions to cations, so they compare only between sites with like neighbours, and to about 0.03 electron. In our tests such counts followed large changes of a gradient, but not always those of about 10%.", "Where the asymmetry is near 1, Vzz's sign and axis say little.", "The remaining notes are on the crystal's structure and ground state.", "The crystal's relaxation moved far from the starting structure.", "Its volume ends 7% smaller than in the measured structure from which it began. The calculation leaves out thermal and zero-point expansion."]}, "run_times": {"this_property": ["r²SCAN+rVV10 single point with electric field gradients (54 atoms, 90 k-points): 20 s on 16 vCPUs (AMD EPYC).", "r²SCAN+rVV10 single point (54 atoms, 90 k-points): 36 s on 16 vCPUs (AMD EPYC).", "Together these used 15 vCPU-minutes."]}}